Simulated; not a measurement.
{"formula": "HgMnSe2", "space_group": "R-3m", "property": "magnetocrystalline anisotropy and orbital moments", "method": {"name": "r²SCAN with spin–orbit coupling, in the projected form, by second variation, summed by tetrahedra", "program": "dft", "known_error": "On 20 ferromagnetic metals in our tests, given their measured structures and orders, it had the measured easy direction for 16 and the anisotropy constant within a factor of two for 10, but another order can reverse its sign. r²SCAN has no unique form for spins that can tilt. On 60 random magnets with small cells, in the DFT code but with smearing, older PAW data and coarser k-meshes, the spin–orbit part in its multicollinear form, which we trust less, differed from the projected form's by a median of 21%, and had the other sign for 6. In the projected form, second variation came within 10% of self-consistent runs for 56 of the 58 of those that had both."}, "notes": ["These values belong to the calculated collinear order, which may well not be the real one, and another order would have others.", "The anisotropy field is 2K/M, the magnetic hardness is √(K/μ₀M²), and the bound on the energy product is for a coercivity as large as that field.", "With so heavy an element, second variation can be a third off a self-consistent result.", "The anisotropy is for 0 K, and includes the dipolar energy. We haven't tested the orbital moments against measurements.", "The remaining notes are on the crystal's structure and ground state.", "Without a U, r²SCAN+rVV10 can turn an insulating sulfide or selenide with moments into a metal, as r²SCAN did GaV₄S₈ in our tests, though most such metals had no gap in HSE06 either.", "r²SCAN+rVV10 can give a metal moments that are too large, or that the real one lacks, and can choose the wrong order."], "caution": "The crystal's structure or ground state is in some doubt; see the notes after the results.", "values": {"anisotropy_constant_MJ_per_m3": 0.7, "anisotropy_energy_meV_per_magnetic_atom": 0.4, "easy_axis": "c", "direction_is_clear_of_the_k_point_error": true, "anisotropy_field_T": 4.7, "magnetic_hardness_parameter": 2.48, "bound_on_the_energy_product_kJ_per_m3": 29, "spin_magnetisation_T": 0.38, "orbital_moments_μB": {"spins along c": {"Hg": 0.001, "Mn": 0.03, "Se": 0.018}, "spins along a": {"Hg": 0.003, "Mn": 0.027, "Se": 0.015}}}, "structure": {"cell": {"a": 3.523, "c": 25.727}, "sites": [["Hg", "3a", 0, 0, 0], ["Mn", "3b", 0, 0, 0.5], ["Se", "6c", 0, 0, 0.2216]], "relaxed_in": "r²SCAN+rVV10", "starting_structure": "a calculated one from the Alexandria database"}, "ground_state": {"method": "r²SCAN+rVV10", "program": "dft", "energy_above_hull_meV_per_atom": 98, "magnetic_order": "ferromagnetic", "kind_of_order_is_decided_in_this_method": false}, "notes_on_the_results": {"notes": ["Spin–orbit coupling is added to the collinear state by second variation. In r²SCAN the spin moments within atomic spheres are Hg −0.05, Mn 3.26, Se −0.14 μB.", "The easy axis is c. Spins at right angles to it, along a, cost 0.40 meV per magnetic atom more, so K = 0.70 MJ/m³, to within about 0.05 from the k-points and how they are summed.", "In meV per magnetic atom, the energy along a less that along c is made of +0.43 from spin–orbit coupling in second variation with smearing, +0.05 from removing the smearing and −0.07 from the dipolar fields between the atoms (without a sample's shape). Half the change in each element's spin–orbit energy is Hg −0.01, Mn +0.02, Se +0.34. That splits what two elements cause together equally between them, and would add up to the first part if second order were exact.", "Orbital moments are means over a site's atoms, projected on orthogonalised (Löwdin) atomic orbitals, in second variation, and positive where parallel to the atom's spin.", "The dipolar part is summed over the spin density of the run without spin–orbit coupling. It leaves out each atom's field on itself, taking an atom to be all the points that lie nearest to it.", "In its projected form, r²SCAN sees the spin density only along the direction that is being tested, so a tilt of the spins away from that direction has no exchange field.", "The finest k-mesh has 13,824 points. The directions' energies are summed on it by tetrahedra, which have no smearing but converge more slowly with the k-mesh. The density, the spin and orbital moments and the elements' shares have a Gaussian smearing of 0.1 eV. The PAW data and the cutoff, of 528 eV, are the defaults of the DFT code.", "The remaining notes are on the crystal's structure and ground state.", "The crystal's strongest bonds, judged by their lengths, formed layers before its relaxation, and now form a three-dimensional network.", "Another structure of this formula, one built by analogy with a form of ZnMnSe₂, in space group R3m, lies 59 meV per atom below the crystal.", "The magnetic order is undecided, since the lowest states are too close to rank with confidence."]}, "run_times": {"this_property": ["r²SCAN single point (4 atoms, 512 k-points, spin-polarised): 7 s on 4 vCPUs (AMD EPYC).", "NumPy and SciPy, dipolar sum over the spin density: 1 s on 4 vCPUs (AMD EPYC).", "r²SCAN single point with force-theorem magnetic anisotropy, continued from the converged state, 3 runs (4 atoms, 512 k-points, spin-polarised): from 17 s to 86 s (13,824-point k-mesh for the non-self-consistent bands) on 4 vCPUs (AMD EPYC), summing to 2.5 min.", "Together these used 11 vCPU-minutes."]}}